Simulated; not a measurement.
{"formula": "NaCu2CoF6", "space_group": "P1", "property": "magnetic ground state among collinear orders", "method": {"name": "r²SCAN+U (U = 2.3 eV on Co)", "program": "dft", "known_error": "On oxides and halides with a U in our tests, it told rightly whether a magnet has a net moment or is an antiferromagnet in 158 of 184, missed measured ordered moments by 0.3 μB on average, and gave an order to 10 of 11 that really have none. Its competing phases and elements may have used any of our builds. Put on one zero, their energies agreed within 0.13 meV per atom in nine of ten, but about one magnetic run in fifty ended in another state."}, "notes": ["The moments are spins alone, and a site's is that within a sphere whose radius is about 0.4 of its atom's shortest bond.", "A label such as Cu1 counts that element's sites, in the structure's order."], "caution": "Some of these results are doubtful; see the notes after them.", "values": {"magnetic_order": "ferromagnetic", "kind_of_order_is_decided_in_this_method": false, "net_moment_μB_per_formula_unit": 4.0, "magnetisation_T": 0.39, "site_moments_μB": {"Cu1": 0.38, "Cu2": 0.47, "Co": 2.63, "F1": 0.05, "F2": 0.05, "F3": 0.05, "F4": 0.05, "F5": 0.07, "F6": 0.06}, "spin_polarisation_at_fermi_level_percent": -100, "whole_band_gap_of_the_insulating_spin_eV": 2.39, "list_of_orders": [{"order": "parallel spins", "energy_meV_per_magnetic_atom": 0}, {"order": "Co opposed to Cu (spins opposed in all of the Co–Cu1 pairs at 2.90 Å, all of the Co–Cu2 pairs at 3.11 Å, none of the Cu1–Cu2 pairs at 3.80 Å, none at 3.88 Å and none at 4.00 Å)", "energy_meV_per_magnetic_atom": 2.6}, {"order": "spins opposed in none of the Co–Cu1 pairs at 2.90 Å, half of the Co–Cu2 pairs at 3.11 Å, none of the Cu1–Cu2 pairs at 3.80 Å, none at 3.88 Å and all at 4.00 Å", "energy_meV_per_magnetic_atom": 2.7}]}, "structure": {"cell": {"a": 5.343, "b": 5.332, "c": 5.642, "alpha": 64.6, "beta": 62.66, "gamma": 61.61}, "sites": [["Na", "1a", 0, 0, 0], ["Cu", "1a", 0.2894, 0.2967, 0.1285], ["Cu", "1a", 0.8056, 0.7971, 0.6107], ["Co", "1a", 0.4896, 0.4942, 0.5284], ["F", "1a", 0.1067, 0.4096, 0.8372], ["F", "1a", 0.1914, 0.8713, 0.3595], ["F", "1a", 0.4348, 0.7095, 0.7874], ["F", "1a", 0.558, 0.2396, 0.311], ["F", "1a", 0.6723, 0.0989, 0.8077], ["F", "1a", 0.8884, 0.5696, 0.3418]], "relaxed_in": "r²SCAN+U (U = 2.3 eV on Co)", "starting_structure": "a calculated one from the Alexandria database"}, "ground_state": {"method": "r²SCAN+U", "program": "dft", "energy_above_hull_meV_per_atom": 85}, "notes_on_the_results": {"notes": ["By their coarse meshes of k-points, the list's energies can be several meV off.", "The polarisation is averaged over about 0.1 eV, and is negative since it favours the minority spin.", "The magnetic order is undecided, since the lowest states are too close to rank with confidence. One of them has a net moment of 2.0 μB per formula unit, and the values are for another. The pairs that F bridges at over 140° are Cu–F–Cu at 4.00 Å (141°).", "This is the lowest state found from 33 collinear starts. The list's distances and energies, per Cu or Co atom, are from rougher runs with fewer k-points, on the structure relaxed from parallel spins. With the full k-points, and relaxed only where that promised a gain, the best other state lies 2.6 meV per Cu or Co atom higher. The list leaves out further states, from +3.7 up.", "The electrons with a U may settle in several states, and this is the lowest that a search found in this cell.", "It is a half-metal, with its gap in the majority spin.", "The crystal comes out as a metal with its U, which suits insulators: a U favours moments, and an order of charges or orbitals that would open a gap can be missed."]}}